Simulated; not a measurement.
{"formula": "BaMoO4", "space_group": "P2_1/m", "property": "point defect", "of": {"defect": "N on O's site", "site": ["O", "2e", 0.8044, 0.25, 0.7893]}, "method": {"name": "r²SCAN supercell at one k-point, searched from several starting structures in PBEsol, corrected for its size, and set against HSE06's band edges", "program": "VASP 6.6.1, with our DFT code for the band edges and the permittivity, and pydefect 0.10.1 for the correction", "known_error": "Twenty-four acceptors' levels were 0.26 eV from measured ones on average, and mostly too deep; formation energies were 0.5 eV off for Schottky and Frenkel pairs, nearly all in halides, and a like calculation of neutral oxygen vacancies was 0.8 eV off."}, "notes": ["Only the nearest neighbours are listed, so longer bonds may be left out.", "The remaining notes are on the crystal's structure and ground state.", "In a wide-gap oxide of Ti, V, Nb, Ta, Mo or W, the gap in r²SCAN is typically 0 to 15% below the measured edge of absorption, by our tests."], "caution": "Some of these results are doubtful; see the notes after them.", "values": {"stable_charges": null, "transition_levels": null, "formation_energy_with_fermi_level_at_valence_band_top_eV": null, "formation_energy_with_fermi_level_in_mid_gap_eV": null}, "structure": {"cell": {"a": 4.746, "b": 5.871, "c": 7.492, "beta": 98.77}, "sites": [["Ba", "2e", 0.1579, 0.25, 0.3157], ["Mo", "2e", 0.4341, 0.25, 0.789], ["O", "2e", 0.3615, 0.25, 0.012], ["O", "2e", 0.8044, 0.25, 0.7893], ["O", "4f", 0.3055, 0.0088, 0.6559]], "relaxed_in": "r²SCAN", "starting_structure": "a calculated one from the Alexandria database"}, "ground_state": {"method": "r²SCAN", "program": "our DFT code", "energy_above_hull_meV_per_atom": 55, "magnetic_order": "none"}, "notes_on_the_results": {"notes": ["Charges from +3 to −1 were calculated, in a supercell of 48 atoms whose images lie 9.5 Å apart. There, at one mean-value k-point, away from Γ, VASP relaxed 17 defect structures with PBEsol, and then, with r²SCAN, the best at each charge that the defect held. A relaxation stops, often at its first step in the second functional, once it is predicted to gain under 4 meV more in the first or 8 meV in the second, and that gain is counted. One that runs out of steps may have up to 50 meV left. The size correction (after Kumagai and Oba) uses a static permittivity of 7.8 to 12.2 by axis. Of three sites it is on the one that is lowest at a charge of −1, by 0.01 and 0.36 eV in PBEsol. Its other charges were started only there, and on another site its levels may differ.", "The band edges are HSE06's, by our DFT code, 5.6 eV apart. Aligned by the mean electrostatic potential, HSE06's valence-band top lies 0.72 eV below r²SCAN's, and its conduction-band bottom 0.38 eV above r²SCAN's, whose gap is 4.50 eV with the supercell's settings. Unless it is said below, a deep level stays put while those edges move, so its depth changes by that edge's shift.", "The defect's levels aren't settled, since at a charge of +3 the whole cell rearranged. Started from the same rearrangement, the perfect supercell gains nothing that matters in PBEsol, so the rearrangement is the defect's own, and reaches too far for this cell.", "The study goes on without counting those runs of the defect, so none of the numbers below is settled. That leaves no calculated state at a charge of +3, though one there may be stable. It may lie far lower, so any formation energy below may be far too high, and any charge beyond those that were calculated is a guess. As the Fermi level rises through the gap, the defect's charge goes from +2 to +1, then 0, then −1. (+2/+1) lies 1.24 eV above the valence-band top and 4.36 eV below the conduction-band bottom. (+1/0) lies 2.43 eV above the valence-band top and 3.17 eV below the conduction-band bottom. (0/−1) lies 2.45 eV above the valence-band top and 3.15 eV below the conduction-band bottom. A missing state could only deepen the acceptor level.", "At a charge of −1, it has 1 Mo at 1.74 Å, where O had 1 Mo at 1.76 Å. At a charge of 0, with one unpaired electron and 63% of the atoms' spin on one N, it has 1 Mo at 1.84 Å, where O had 1 Mo at 1.76 Å. At a charge of +1, it has 1 O at 1.43 Å and 1 Mo at 1.89 Å, where O had 1 Mo at 1.76 Å, and lies 0.4 Å off the site, and one O atom has moved 1.2 Å towards the defect's site. At a charge of +2, with one unpaired electron and 80% of the atoms' spin on one N and one O, it has 1 O at 1.34 Å, where O had 1 Mo at 1.76 Å (of which 1 Mo is now 2.03 Å away), and lies 0.4 Å off the site, and one O atom has moved 1.2 Å towards the defect's site.", "Formation energy, not settled: 2.53 eV with the Fermi level in mid-gap (−0.79 eV at the valence-band top and −0.27 eV at the conduction-band bottom), under the conditions of growth that favour the defect most, with chemical potentials, counted from the elements at 0 K, of −1.03 eV for N and −3.03 eV for O, in equilibrium with N₂ gas at 1000 K and 1 bar and solid BaMoO₃ from the Materials Project. Where the energy is below zero, the defect would form until it had moved the Fermi level.", "At a charge of 0 the defect can capture an electron from the conduction-band bottom, which frees 3.15 eV. Its luminescence isn't settled, since its levels aren't, so these numbers are only for information. The atoms then move, by 5.4 amu^½ Å in mass-weighted distance, and give 1.09 eV to phonons, so the emission peaks at 2.06 eV. Of that relaxation, 0.44 eV is the correction for the cell's size, mostly for the ions' polarisation beyond it. The motion and its forces are only those within the cell. By the forces that set off that motion, the phonons' mean energy is 72 meV, and so the Huang–Rhys factor is 15. That makes the band 0.66 eV wide at half its height in the cold, and 0.70 eV at 300 K. The two states' parabolas cross 0.97 eV up, which is the classical barrier to capture without light. Any error in HSE06's gap passes into these energies.", "At a charge of +3 at least one starting structure didn't settle, or rearranged the whole cell, and is left out.", "These further numbers aren't settled. A state at a charge of +3 isn't counted, since the whole cell rearranged. If it is counted, then by r²SCAN's own states, at +3, +2, +1, 0 and −1, (+3/+1) lies 1.80 eV above the valence-band top.", "The remaining notes are on the crystal's structure and ground state.", "The crystal lies 55 meV per atom above another structure of this formula, a measured one (COD 2300459) in space group I4_1/a."]}, "run_times": {"this_property": ["Our DFT code, r²SCAN single point (12 atoms, 40 k-points): 5 s on 4 vCPUs (AMD EPYC).", "Our DFT code, HSE06 single point with band energies (12 atoms, 30 k-points, bands at 9 k-points): 47 s on 16 vCPUs (AMD EPYC).", "Our DFT code, r²SCAN single point with band energies (12 atoms, 90 k-points, bands at 4 k-points): 6 s on 4 vCPUs (AMD EPYC).", "Our DFT code, r²SCAN DFPT Γ-point phonons, permittivity and Born charges with their ground state (12 atoms, 40 k-points, further k-points of its own for the field's response): 26 s on 16 vCPUs (Intel Xeon).", "pydefect, finite-size charge corrections, 22 runs: 2 to 3 s each on 4 vCPUs, summing to 54 s.", "Its runs, timed or not, include those on the perfect crystal, and any on an element, but not those behind its hull of competing phases."]}}